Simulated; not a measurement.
{"formula": "AuSb2As", "space_group": "Pmm2", "property": "Mössbauer parameters", "of": {"nucleus": "121Sb"}, "method": {"name": "r²SCAN", "program": "dft", "known_error": "In our tests its isomer shifts missed 16 measured ones by 0.5 mm/s on average, and its quadrupole couplings missed 83 measured ones of various elements, three of them Sb's, by 10% in the median."}, "notes": ["The parameters are for atoms at rest. Velocities are for the γ ray of 37.13 keV. The coupling is eQVzz, for the ground level's tabulated quadrupole moment Q of −543 mb (Stone, IAEA, INDC(NDS)-0833, 2021). A site's number counts its element's sites in the structure's order.", "The isomer shift is against InSb, from the density at the nucleus by a straight line that is fitted to the measured shifts of 16 sites. In our tests that line put InSb itself at +0.47 mm/s, and not at zero. How well it ranks similar crystals hasn't been tested.", "Spin–orbit coupling is left out, which can move the gradients at and beside Au and Sb. In our tests it moved some heavy elements' by next to nothing, and Bi's in Bi₂Se₃ by over half.", "Where the asymmetry is near 1, the signs and Vzz's axis say little."], "values": {"sites": {"Sb1": {"isomer_shift_mm_per_s": -2.43, "quadrupole_coupling_mm_per_s": 4.36, "Vzz_1e21_V_per_m2": -9.95, "asymmetry": 0.73, "Vzz_axis": "along b (towards a neighbouring Au)"}, "Sb2": {"isomer_shift_mm_per_s": -2.75, "quadrupole_coupling_mm_per_s": -5.1, "Vzz_1e21_V_per_m2": 11.6, "asymmetry": 0.93, "Vzz_axis": "along b (towards a neighbouring As)"}}, "mean_isomer_shift_mm_per_s": -2.59}, "structure": {"cell": {"a": 3.942, "b": 5.712, "c": 4.262}, "sites": [["Au", "1a", 0, 0, 0], ["Sb", "1b", 0, 0.5, 0.032], ["Sb", "1c", 0.5, 0, 0.5026], ["As", "1d", 0.5, 0.5, 0.4561]], "relaxed_in": "r²SCAN", "starting_structure": "a calculated one from the Alexandria database"}, "ground_state": {"method": "r²SCAN", "program": "dft", "energy_above_hull_meV_per_atom": 40, "magnetic_order": "none"}, "notes_on_the_results": {"notes": ["By Löwdin's projections, Sb1's valence shell holds 1.77 s and 3.11 p electrons, of which the p orbital along the axis of Vzz holds 1.22 electrons, and the two across it 0.94 each on average; Sb2's valence shell holds 1.84 s and 3.23 p electrons, of which the p orbital along the axis of Vzz holds 0.90 electrons, and the two across it 1.17 each on average. These counts move charge from anions to cations, so they compare only between sites with like neighbours, and to about 0.03 electron. In our tests such counts followed large changes of a gradient, but not always those of about 10%. In a few test crystals an s electron was worth about −19 mm/s of shift, and a p electron +1."]}, "run_times": {"this_property": ["r²SCAN single point with electric field gradients, 2 runs (4 atoms): 20 s (4,200 k-points) and 39 s (10,080 k-points) on 16 vCPUs (AMD EPYC).", "r²SCAN single point (4 atoms, 2,112 k-points): 52 s on 4 vCPUs (AMD EPYC).", "Together these used 19 vCPU-minutes."]}}